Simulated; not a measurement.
{"step": "AlH* → Al* + H*", "face": "Ru(0001)", "about": "Part of a network of reactions for the thermal atomic layer deposition of Ru on itself. The slab was cut from the crystal at rev-vdW-DF2's lattice (a = 2.711, c = 4.276 Å), and is 6.4 Å thick, with its lowest 50% of atoms held. In rev-vdW-DF2's tests of this slab with Cl, CO and an adatom, a finer k-mesh than the energies' moved an energy of adsorption by up to 0.01 eV (0.5%), a wider cell (where the site was the same) by 0.01 eV (0.6%), and more held layers by 0.07 eV (3.3%), where the percentages are of those energies' mean size.", "method": "Plane-wave PAW DFT in our DFT code. rev-vdW-DF2 made the structures and vibrations, from starts that learned potentials proposed, and r²SCAN+rVV10, optB88-vdW and RPBE are single points on those structures. optB88-vdW is close kin to rev-vdW-DF2, so their agreement shows little, and RPBE has no dispersion, so it binds large fragments too weakly. A star marks what is adsorbed. Each fragment is alone in its cell on a clean face, where a film that grows is crowded and rough. Energies are electronic, with no zero-point energy unless they say so. The slab is Ru64, with its lowest 32 atoms held, in a cell of 1.02 nm² by 22.5 Å, with a dipole correction. Its k-mesh is 2×2 shifted for structures and 3×3 shifted for energies, which are extrapolated from a Gaussian smearing of 0.2 eV. Each energy had a search for lower electronic states. rev-vdW-DF2's also tested for a magnet, and the other methods have spin only where it found one. Wavenumbers are with the slab held still, so by the reduced mass the stretch of a bond to one of its atoms is too low, by up to about half where that atom is much the lighter. Reactants and products are each at their lowest found, and apart, from runs that aren't among those timed here. Atoms count as bonded within 1.22 times the sum of their covalent radii plus 0.1 Å, and hollows of different stacking aren't told apart.", "search": "The learned potential PET-MAD began 18 scans and 40 guesses with the bonds half made, and refined the lowest, which it also tried at 24 other places. Another learned potential climbed from 32 copies of the lowest tops. DFT tried 3 of the lowest paths, and a lower one may exist. Moves between sites and conformers are taken to be faster than the step. One calculator jumped between all these structures, which is the likely cause of any warning on its trajectory's energy.", "known_errors": ["Against 15 barriers of small molecules on Ru, Rh, Ir and NiAl, derived from measurements (three are those of functionals that match molecular beams, one of them RPBE), the mean absolute error was 0.41 eV (46% of the mean size) in rev-vdW-DF2, 0.50 (55%) in r²SCAN+rVV10, 0.35 (39%) in optB88-vdW and 0.16 (18%) in RPBE. On average rev-vdW-DF2 put the 7 from the gas 0.56 eV (77%) too low, the 5 splittings on the surface 0.29 eV (31%) too low and the 3 recombinations 0.28 eV (22%) too high. In rev-vdW-DF2, 29 differences between them of over 0.2 eV (0.87 on average) were 58% off, and 86% had the right sign. So rev-vdW-DF2 missed our pass mark (0.2 eV and 25%, with differences under 50% off and 85% right in sign). RPBE met it. Trends between faces are barely tested. No measured case had a halogen, a precursor or a large ligand, or was on Mo or a silicide.", "In all 26 whole reactions that were checked against tabulated enthalpies (of metal halides, carbonyls and RuO₄), all four methods put the way from the gaseous precursor to the film too far uphill, by a mean 1.6 to 1.9 eV a molecule (47% to 57% of the mean size). Their spread doesn't show this error, and how it's shared among the steps is unknown.", "A random 162 steps were searched again on PET-MAD alone, about three times as hard and from another seed. In rev-vdW-DF2 its top was over 0.1 eV lower (about 14% of a typical barrier) in 24, and that much higher in 11. Only 10 of the lower ones were converged saddles that lead to the products, and those were at most 0.5 eV lower.", "As a test of the program alone, VASP made r²SCAN+rVV10 single points on the same structures for 1099 steps of smaller fragments without spin. Its barriers differed from our DFT code's by a mean 0.004 eV (0.6% of their mean size), and by at most 0.03."], "outcome": "The top is a saddle that was converged on DFT's forces, with a negative curvature along its mode. DFT relaxations from its two sides gave the structures before and after it. Those could stop at 0.05 eV/Å, so either may be a shelf and no true minimum.", "top_above_the_reactants_eV": {"rev-vdW-DF2": 0.03, "r²SCAN+rVV10": 0.04, "optB88-vdW": 0.04, "RPBE": 0.04, "range": "0.01 eV, of values near zero (0.01 eV without RPBE)"}, "reaction_energy_eV": {"rev-vdW-DF2": -0.2, "r²SCAN+rVV10": -0.2, "optB88-vdW": -0.18, "RPBE": -0.17, "range": "0.03 eV, 16% of their mean size (0.02 eV without RPBE)", "signs": "agree"}, "rates": {"about": "By transition-state theory, at kT/h over the highest in free energy of the top and the two sides, with no tunnelling, diffusion or count of equivalent paths. Where two fragments meet, a constant is per site, and is to be multiplied by both coverages. The adsorbate's atoms vibrate harmonically on a rigid slab, with imaginary modes and those under 50 cm⁻¹ raised to that, which understates the entropy of what is loosely bound.", "°C": [200, 300, 400], "forward": "In every method its free energy only falls, so it's at the theory's ceiling of kT/h, about 1e13 per s.", "backward": {"rev-vdW-DF2_zero_point_change_to_the_top_eV": -0.04, "rev-vdW-DF2_prefactor_over_the_top_at_300_°C_per_s": "1.8e+13", "log10_rate_constant_per_s": {"rev-vdW-DF2": [10.9, 11.4, 11.7], "r²SCAN+rVV10": [11.0, 11.4, 11.8], "optB88-vdW": [11.2, 11.6, 11.9], "RPBE": [11.2, 11.6, 12.0], "range": [0.3, 0.2, 0.3], "range_without_RPBE": [0.3, 0.2, 0.2]}}}, "in_rev-vdW-DF2": {"apart": {"AlH*": "Al to 3 Ru; H to 1 Ru", "Al*": "Al to 3 Ru", "H*": "H to 3 Ru"}, "along_the_path": {"before": {"eV_against_the_top_on_the_structures_mesh": -0.04, "parting_Al1–H2_Å": 1.91, "bonded": "Al to 3 Ru; H to 1 Ru"}, "top": {"eV_against_the_top_on_the_structures_mesh": 0.0, "parting_Al1–H2_Å": 2.38, "bonded": "Al to 3 Ru; H to 1 Ru"}, "after": {"eV_against_the_top_on_the_structures_mesh": -0.2, "parting_Al1–H2_Å": 3.31, "bonded": "Al to 3 Ru; H to 3 Ru"}}, "at_the_top": {"bonds_to_the_slab_Å": {"Al1–Ru(s)": [2.46, 2.48, 2.48], "H2–Ru(s)": [1.67]}, "bader_charge_e": 0.9, "bader_charges_e": {"Al1": 1.11, "H2": -0.22}, "work_function_eV": {"clean": 5.3, "with_it": 4.86}, "d_band_centre_of_the_bonded_atoms_when_clean_eV": -1.46, "largest_move_of_a_slab_atom_Å": 0.12, "wavenumbers_cm-1": "425i 157 172 206 296 1725", "structure_Å": "Al1 0.00 0.00 1.87; H2 -0.06 2.36 1.56; Ru(s) 1.43 -0.83 0.02; Ru(s) 0.00 1.65 0.05; Ru(s) -1.43 -0.83 0.03"}}, "run_times": ["a search for a fragment's poses with the learned potential PET-MAD (66 atoms): 97 s on 16 vCPUs (AMD EPYC).", "a search for a step's saddles with the learned potential PET-MAD (66 atoms): 535 s on 16 vCPUs (AMD EPYC).", "rev-vdW-DF2 search for a saddle and its ends in our DFT code, with the learned potential PET-MAD choosing the steps (66 atoms): 446 s on 16 vCPUs (AMD EPYC).", "rev-vdW-DF2 relaxation of a slab in our DFT code (64 atoms): 29 s on 16 vCPUs (AMD EPYC).", "rev-vdW-DF2 single point on a slab in our DFT code, with a search for lower electronic states, 3 runs (64 to 66 atoms): 16 to 418 s each on 16 vCPUs (AMD EPYC).", "r²SCAN+rVV10 single point on a slab in our DFT code, with a search for lower electronic states, 2 runs (64 to 66 atoms): 130 to 486 s each on 16 vCPUs (AMD EPYC, Intel Xeon).", "optB88-vdW single point on a slab in our DFT code, with a search for lower electronic states, 2 runs (64 to 66 atoms): 32 to 44 s each on 16 vCPUs (AMD EPYC).", "RPBE single point on a slab in our DFT code, with a search for lower electronic states, 2 runs (64 to 66 atoms): 24 to 30 s each on 16 vCPUs (AMD EPYC).", "searches for saddles and their ends with a learned potential, and not DFT (66 atoms): 8 s on one shared H100.", "rev-vdW-DF2 force constants of an adsorbate by finite differences in our DFT code (66 atoms): 289 s on 16 vCPUs (Intel Xeon)."]}